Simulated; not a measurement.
{"formula": "InTe", "space_group": "I4/mcm", "property": "Seebeck coefficient against doping and temperature", "of": {"carriers": "holes"}, "method": {"name": "Boltzmann equation at a constant relaxation time, on HSE06's bands with spin–orbit coupling, as our own script fitted them to its levels and r²SCAN's", "program": "The DFT code and BoltzTraP2 26.3.1", "known_error": "In our tests on five undoped semimetals at 300 K, it had the wrong sign in two, and missed the measured coefficients by 8 to 79 μV/K, while it gave another, Fe₂VAl, a false gap of about 1 eV. In later tests with the DFT code on ScAs and WSi₂, whose bands overlap by over 1 eV, it had the right signs, and missed their small coefficients by up to 7 μV/K. In our tests on 16 doped crystals with gaps under 1 eV in r²SCAN, it missed 66 measured coefficients by 20 μV/K in the median, and nine in ten by under 70."}, "notes": ["BoltzTraP2 interpolated the bands from 244 k-points that symmetry leaves distinct, and misses further points near the edges by about 2 meV.", "Each mass is that of one parabolic band with as many holes and the same conductivity or Seebeck coefficient. Those are of the holes alone, and count the undoped crystal's own among them.", "The values without an axis are for grains of all orientations side by side.", "While one sign of carrier conducts, the coefficient depends on how the relaxation time changes with energy, and not on its length. The second set of values has scattering in proportion to the density of states, which in doped crystals missed measurements by more, nearly always falling short, and sometimes had the wrong sign.", "The highest power factor is sought among the dopings of 10¹⁷ to 10²¹ per cm³ that give the coefficient the carriers' own sign, and leave the Fermi level within 0.5 eV of the gap.", "Doping only moves the Fermi level in the static crystal's bands, which is crude at 10²¹ per cm³. Phonon drag and polarons are left out, and whether the crystal can be so doped or so heated isn't calculated.", "The remaining notes are on the crystal's structure and ground state.", "A real form can lie above another if it is made at high pressure or temperature. DFT can also misrank two forms, as r²SCAN puts rutile above anatase, and hcp Co above bcc."], "caution": "Some of these results are doubtful; see the notes after them.", "structure": {"cell": {"a": 8.464, "c": 7.159}, "sites": [["In", "4a", 0, 0, 0.25], ["In", "4b", 0, 0.5, 0.25], ["Te", "8h", 0.1827, 0.6827, 0]], "relaxed_in": "r²SCAN+rVV10", "starting_structure": "a calculated one from the Materials Project"}, "values": {"net_doping_per_cm3": [1e+18, 1e+19, 1e+20, 1e+21], "seebeck_coefficient_microvolt_per_K": {"300 K": [177, 185, 49, null], "600 K": [-46, 96, 92, null], "900 K": [-62, -12, 114, null]}, "seebeck_coefficient_with_scattering_by_density_of_states_microvolt_per_K": {"300 K": [224, 154, 28, null], "600 K": [95, 146, 59, null], "900 K": [80, 98, 80, null]}, "seebeck_coefficient_by_axis_microvolt_per_K": {"a": {"300 K": [230, 184, 47, null], "600 K": [20, 134, 90, null], "900 K": [-2, 42, 115, null]}, "c": {"300 K": [-222, 198, 65, null], "600 K": [-282, -152, 116, null], "900 K": [-258, -227, 106, null]}}, "conductivity_over_relaxation_time_1e18_per_ohm_m_s": {"300 K": [0.15, 1.0, 8.9, null], "600 K": [1.3, 1.6, 8.6, null], "900 K": [3.7, 3.7, 8.5, null]}, "conductivity_over_relaxation_time_by_axis_1e18_per_ohm_m_s": {"a": {"300 K": [0.2, 1.4, 12, null], "600 K": [1.6, 2.0, 12, null], "900 K": [4.2, 4.4, 11, null]}, "c": {"300 K": [0.055, 0.17, 2.3, null], "600 K": [0.86, 0.62, 2.3, null], "900 K": [2.6, 2.2, 2.7, null]}}, "undoped_seebeck_coefficient_microvolt_per_K": {"300 K": -87, "600 K": -65, "900 K": -67}, "undoped_seebeck_coefficient_with_scattering_by_density_of_states_microvolt_per_K": {"300 K": 61, "600 K": 85, "900 K": 77}, "undoped_seebeck_coefficient_by_axis_microvolt_per_K": {"a": {"300 K": 9, "600 K": 1, "900 K": -7}, "c": {"300 K": -396, "600 K": -290, "900 K": -261}}, "undoped_conductivity_over_relaxation_time_1e18_per_ohm_m_s": {"300 K": 0.12, "600 K": 1.3, "900 K": 3.7}, "undoped_conductivity_over_relaxation_time_by_axis_1e18_per_ohm_m_s": {"a": {"300 K": 0.14, "600 K": 1.5, "900 K": 4.2}, "c": {"300 K": 0.089, "600 K": 0.91, "900 K": 2.6}}, "undoped_carriers_of_each_sign_per_cm3": {"300 K": 5.4e+17, "600 K": 6.6e+18, "900 K": 2e+19}, "fermi_level_below_the_valence_band_top_eV": {"300 K": [-0.04, 0.02, 0.19, null], "600 K": [-0.05, -0.01, 0.17, null], "900 K": [-0.03, -0.01, 0.16, null]}, "conductivity_mass_in_electron_masses": {"300 K": [0.28, 0.28, 0.32, null], "600 K": [0.3, 0.3, 0.33, null], "900 K": [0.32, 0.32, 0.35, null]}, "seebeck_mass_in_electron_masses": {"300 K": [0.41, 0.4, 0.35, null], "600 K": [0.38, 0.38, 0.36, null], "900 K": [0.37, 0.37, 0.36, null]}, "highest_power_factor_over_relaxation_time_1e10_W_per_m_K2_s": {"300 K": 3.6, "600 K": 7.9, "900 K": 12}, "doping_at_that_power_factor_per_cm3": {"300 K": 2e+19, "600 K": 6e+19, "900 K": 1e+20}, "seebeck_coefficient_at_that_power_factor_microvolt_per_K": {"300 K": 144, "600 K": 120, "900 K": 102}, "gap_of_these_bands_eV": 0.15}, "ground_state": {"method": "r²SCAN+rVV10", "program": "dft", "energy_above_hull_meV_per_atom": 67, "magnetic_order": "none"}, "notes_on_the_results": {"notes": ["The bands are r²SCAN's, corrected by a fit to HSE06's own levels at 36 k-points. Near the edges the fit misses a point that is left out of it by about 6 meV, on average.", "The bands have a gap of 0.15 eV, against an overlap of 0.04 eV in r²SCAN with spin–orbit coupling. A narrow gap or an overlap can change much with the method, and these results with it.", "Within 0.3 eV of their top, the valence bands have maxima at the zone-boundary point k = (1, 0, 0) (one valley). Here k is in the reciprocal axes of the conventional cell. Valleys with a barrier of under 15 meV between them count as one.", "If the real crystal has a gap, even HSE06 may leave it too narrow or closed, since the structure was relaxed without one, which can move the bonds that set it.", "The undoped crystal's own electrons and holes change the coefficient by 10 μV/K or more up to 10¹⁸ per cm³ at 300 K, up to 10¹⁹ at 600 K and up to 10²⁰ at 900 K, and the second set's often at heavier doping and lower temperature too. Those values, of which some even have their sign reversed, hang on the gap, and on giving electrons and holes the same relaxation time.", "The undoped values hang on the gap, and the coefficient above all on the assumption that electrons and holes have the same relaxation time. At 300, 600 and 900 K the two sets disagree even in its sign, so the bands alone don't settle it.", "A null Seebeck coefficient at one doping is where the Fermi level would lie over 0.5 eV beyond the gap, which wasn't calculated.", "The remaining notes are on the crystal's structure and ground state.", "The crystal lies 67 meV per atom above another structure of this formula, one built by analogy with a form of InSe, in space group R3m.", "The ground state's bands, in r²SCAN+rVV10, touch or overlap only slightly, and that functional can close a real gap."]}, "run_times": {"this_property": ["r²SCAN single point, 3 runs (8 atoms): from 6 s (32 k-points) to 12 s (7×7×7 k-mesh) on 4 vCPUs (AMD EPYC), summing to 30 s.", "r²SCAN single point with band energies, 3 runs (8 atoms, 192 k-points): from 9 s (bands at 10 k-points) to 22 s (bands at 86 k-points) on 4 vCPUs (AMD EPYC), summing to 46 s.", "r²SCAN single point with band energies (8 atoms, 192 k-points, bands at 263 k-points): 14 s on 16 vCPUs (AMD EPYC).", "r²SCAN+SOC single point with band energies, 7 runs (8 atoms, 192 k-points): from 10 s (bands at 3 k-points) to 32 s (bands at 101 k-points) on 16 vCPUs (AMD EPYC), summing to 2.4 min.", "Gaussian-process model of a hybrid's correction to the bands, 3 runs: 1 to 2 s each on 4 vCPUs (AMD EPYC), summing to 4 s.", "HSE06+SOC single point with band energies, 2 runs (8 atoms, 3×3×3 k-mesh, light settings): 2.3 min (bands at 18 k-points) and 2.5 min (bands at 12 k-points) on 16 vCPUs (AMD EPYC).", "BoltzTraP2, band interpolation and Boltzmann transport (8 atoms, 5 bands, 244 irreducible k-points): 9 s on 4 vCPUs (AMD EPYC).", "BoltzTraP2, band interpolation and search for valleys (8 atoms, 5 bands, 244 irreducible k-points): 8 s on 4 vCPUs (AMD EPYC).", "Together these used 2.1 vCPU-hours."]}}